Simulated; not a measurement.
{"formula": "AuSeO4", "space_group": "P-1", "property": "relaxed structure and formation energy", "method": {"name": "r²SCAN+rVV10", "program": "dft", "known_error": "On layered crystals in our tests, it missed measured formation enthalpies by 0.08 eV per atom and volumes by 1.9% on average. Its competing phases and elements may have used any of our builds. Put on one zero, their energies agreed within 0.13 meV per atom in nine of ten, but about one magnetic run in fifty ended in another state."}, "notes": ["A learned potential took the relaxation's first steps, and DFT finished it. No distortion of lower symmetry was looked for, except any that an order of spins or orbitals brings, so the crystal may be unstable against one.", "The values with spin–orbit coupling rest on a further run, with no atom moved. All the others leave it out.", "The hull is built from a list of measured and predicted phases of these elements, in the same method. Most of those were relaxed by a learned potential and then loosely by DFT, which in a few left the potential's cell as it was.", "In our tests the cohesive energies of 22 transition metals missed by 0.4 eV per atom on average, and a compound carries its elements' errors in proportion.", "A label such as Au1 counts that element's sites, in the structure's order.", "The formation energy is relative to fcc Au, trigonal Se and O₂ molecules."], "caution": "Some of these results are doubtful; see the notes after them.", "values": {"formation_energy_eV_per_atom": -0.363, "energy_above_hull_meV_per_atom": 110, "cohesive_energy_eV_per_atom": 3.35, "band_gap_eV": 0.4, "gap_is_direct": false, "least_direct_gap_eV": 0.43, "density_g_per_cm3": 6.16, "volume_Å3_per_atom": 15.27, "magnetic_order": "none", "formation_energy_with_spin_orbit_eV_per_atom": -0.362, "band_gap_with_spin_orbit_eV": 0.34, "least_direct_gap_with_spin_orbit_eV": 0.37, "dimensions_of_bonding": 2, "is_polar": false, "nearest_neighbours_Å": {"Se–O": 1.6, "Au–O": 2.0}, "neighbours": {"Au1": "4 O at 2.00 Å [AuO₄ square, angles 86 to 94°]", "Au2": "4 O (2 at 2.06 and 2 at 2.78 Å, the nearest two 180° apart) [AuO₄, flat, with angles of 83, 97 and 180°; 2 more O at 3.00 Å]", "Se": "4 O at 1.60 to 1.71 Å [SeO₄ tetrahedron, angles 102 to 118°]", "O1, O2 and O4": "1 Se at 1.66 to 1.71 Å and 1 Au at 2.00 to 2.06 Å (Se–O–Au 115 to 124°)", "O3": "1 Se at 1.60 Å and 1 Au at 2.78 Å (Se–O–Au 129°)"}, "lowest_mixture_of_other_formulas": [{"formula": "Au2(Se2O5)(SeO3)2", "space_group": "C2/c", "share_of_atoms": 0.708, "formation_energy_eV_per_atom": -0.609, "structure_is_from": "the Materials Project"}, {"formula": "Au2O3", "space_group": "Fdd2", "share_of_atoms": 0.208, "formation_energy_eV_per_atom": -0.173, "structure_is_from": "the Materials Project"}, {"formula": "O2", "space_group": "C2/m", "share_of_atoms": 0.083, "formation_energy_eV_per_atom": -0.068, "structure_is_from": "the Materials Project"}], "energy_above_that_mixture_meV_per_atom": 110}, "structure": {"cell": {"a": 4.874, "b": 5.095, "c": 8.093, "alpha": 91.05, "beta": 99.63, "gamma": 111.78}, "sites": [["Au", "1a", 0, 0, 0], ["Au", "1g", 0, 0.5, 0.5], ["Se", "2i", 0.4284, 0.047, 0.7422], ["O", "2i", 0.2059, 0.7073, 0.7356], ["O", "2i", 0.2014, 0.9048, 0.2142], ["O", "2i", 0.3829, 0.2122, 0.5798], ["O", "2i", 0.3863, 0.2019, 0.9202]], "relaxed_in": "r²SCAN+rVV10", "before_relaxation": {"source": "a calculated one from the Alexandria database", "space_group": "P-1", "cell": {"a": 5.04, "b": 5.548, "c": 8.669, "alpha": 93.59, "beta": 103.46, "gamma": 112.57}, "sites": [["Au", "1a", 0, 0, 0], ["Au", "1g", 0, 0.5, 0.5], ["Se", "2i", 0.4057, 0.0494, 0.7537], ["O", "2i", 0.1703, 0.7246, 0.7278], ["O", "2i", 0.2203, 0.8997, 0.1963], ["O", "2i", 0.3653, 0.2116, 0.606], ["O", "2i", 0.3757, 0.1903, 0.9306]]}}, "notes_on_the_results": {"notes": ["With a gap as narrow as this crystal's, r²SCAN+rVV10 can put the wrong valley lowest, as it does in Ge.", "Through its 4 O, each Au shares corners with 4 Se. Through its 4 O, Se shares corners with 4 Au.", "The strongest bonds, judged by their lengths, form layers, and the shortest contact between those is Au–O at 2.78 Å.", "Another structure of this formula, one built by analogy with a form of CuSeO₄, in space group Pnma, lies 1 meV per atom below the crystal, which counts as a tie, and its volume is about 4% smaller.", "No moments survive from a start with parallel spins.", "The band gap is indirect, from the zone-boundary point k = (0.5, −0.5, 0) to the zone-boundary point k = (0.5, 0, −0.5). The least direct gap lies at a point near k = (0.45, −0.45, 0.27). Here k is in the reciprocal axes of the conventional cell.", "Spin–orbit coupling changes the gap by at most a third, and on average narrows the direct gaps by under a third of the least one, so the bands are taken not to be inverted by it.", "In r²SCAN+rVV10, a gap as narrow as this crystal's is often half the real one, or less."]}, "run_times": {"relaxation_and_ground_state": ["The learned potential PET-MAD, first guess at the structure, which DFT may not use (12 atoms): 15 s on 4 vCPUs (AMD EPYC).", "r²SCAN+rVV10 single point, 2 runs (12 atoms): 7 s (60 k-points, spin-polarised) and 13 s (256 k-points) on 16 vCPUs (AMD EPYC).", "r²SCAN+rVV10 single point (12 atoms, 75 k-points): 16 s on 4 vCPUs (AMD EPYC).", "r²SCAN+rVV10 relaxation, 3 runs (12 atoms): from 9 s (108 k-points, 2 steps) to 38 s (108 k-points, 18 steps) on 16 vCPUs (AMD EPYC), summing to 64 s.", "r²SCAN+rVV10 single point with band energies, 4 runs (12 atoms, 144 k-points): from 9 s (bands at 45 k-points) to 18 s (bands at 365 k-points) on 16 vCPUs (AMD EPYC), summing to 48 s.", "r²SCAN+rVV10+SOC single point with band energies, 2 runs (12 atoms, 75 k-points): 11 s (with a search for the band edges over many further k-points) and 14 s (bands at 14 k-points) on 16 vCPUs (AMD EPYC).", "Together these used 44 vCPU-minutes."]}}